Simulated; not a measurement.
{"formula": "MgZnS2", "space_group": "Pna2_1", "property": "electronic permittivity and Born charges", "method": {"name": "HSE06 perturbation theory, with the ions held, on the structure from r²SCAN", "program": "dft", "known_error": "In our tests of HSE06 on 19 crystals without moments, the electronic permittivity was typically 2% from the measured one, and at worst 35% too low."}, "notes": ["Those differ slightly, which adds to the error of any difference between the runs, and can by itself fail a check.", "The indices and the reflectance, at normal incidence, hold well below the gap and above the vibrations, and the polarisability is by Clausius and Mossotti's relation. A single permittivity is a mean over directions, and the single index and the reflectance follow from the mean electronic permittivity. The principal indices are listed lowest first, and the birefringence is their spread.", "Tensors have x along a and y in the plane of a and b, and a Born tensor is that of the atom at its site's listed position, with a row for each direction of the field. An element's sites are numbered in the structure's order.", "The structure's stability wasn't tested in HSE06.", "The remaining notes are on the crystal's structure and ground state.", "The gap in r²SCAN is typically 20 to 30% too narrow, by our tests."], "caution": "Some of these results are doubtful; see the notes after them.", "structure": {"cell": {"a": 6.774, "b": 7.842, "c": 6.363}, "sites": [["Mg", "4a", 0.0871, 0.1236, 0], ["Zn", "4a", 0.0802, 0.6258, 0.0021], ["S", "4a", 0.0743, 0.6183, 0.3703], ["S", "4a", 0.091, 0.1321, 0.3857]], "relaxed_in": "r²SCAN", "starting_structure": "a calculated one from the Alexandria database"}, "values": {"electronic_permittivity": 4.34, "refractive_index": 2.08, "principal_refractive_indices": [2.074, 2.08, 2.097], "birefringence": 0.023, "reflectance_below_the_gap": 0.124, "electronic_polarisability_Å3_per_formula_unit": 10.6, "electronic_permittivity_tensor": [[4.33, 0, 0], [0, 4.3, 0], [0, 0, 4.4]], "born_charges_e": [{"site": "Mg", "mean": 1.95, "tensor": [[1.89, 0.11, 0.03], [-0.04, 1.96, 0.07], [-0.06, -0.09, 2.01]]}, {"site": "Zn", "mean": 1.97, "tensor": [[1.99, -0.12, -0.03], [0.04, 1.91, -0.09], [0.06, 0.1, 2.02]]}, {"site": "S1", "mean": -1.95, "tensor": [[-1.81, -0.02, 0.04], [-0.11, -1.94, 0.08], [0.03, 0.08, -2.09]]}, {"site": "S2", "mean": -1.97, "tensor": [[-2.07, 0.03, -0.04], [0.11, -1.93, -0.07], [-0.02, -0.07, -1.93]]}]}, "ground_state": {"method": "r²SCAN", "program": "dft", "energy_above_hull_meV_per_atom": 23, "magnetic_order": "none"}, "notes_on_the_results": {"notes": ["The field's k-mesh was a little too coarse. So HSE06's response is corrected by two thirds of the change that r²SCAN shows from that mesh to a converged one, since HSE06's electronic permittivity changed by about that share in our tests. Uncorrected, the mean electronic permittivity is 4.23."]}, "run_times": {"this_property": ["HSE06 single point (16 atoms, 8 k-points): 18 s on 16 vCPUs (AMD EPYC).", "HSE06 DFPT permittivity and Born charges with their ground state (16 atoms, 8 k-points): 9.2 min on 16 vCPUs (AMD EPYC).", "r²SCAN DFPT permittivity and Born charges with their ground state (16 atoms, 8 k-points): 86 s on 4 vCPUs (AMD EPYC).", "r²SCAN DFPT permittivity and Born charges with their ground state (16 atoms, 36 k-points, further k-points of its own for the field's response): 34 s on 16 vCPUs (AMD EPYC).", "Together these used 2.8 vCPU-hours."]}}